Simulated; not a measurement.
{"step": "CoH(PF3)4* + H* → Co(PF3)4* + H2*", "face": "Co(0001)", "about": "Part of a network of reactions for the thermal atomic layer deposition of Co on itself. The slab was cut from the crystal at rev-vdW-DF2's lattice (a = 2.478, c = 4.003 Å), and is 6.0 Å thick, with its lowest 50% of atoms held. It's a magnet in rev-vdW-DF2, with up to 1.7 μB on an atom, and the learned potentials that proposed its structures take no spin. In rev-vdW-DF2's tests of this slab with Cl, CO and an adatom, a finer k-mesh than the energies' moved an energy of adsorption by up to 0.02 eV (1.2%), a wider cell (where the site was the same) by 0.01 eV (0.7%), and more held layers by 0.02 eV (0.9%), where the percentages are of those energies' mean size. r²SCAN+rVV10 makes the clean slab a stronger magnet than rev-vdW-DF2 does (1.80 μB an atom against 1.67), and can stand apart on it: counted from CH₄ and H₂, it puts a C atom 0.67 eV higher, against at most 0.13 on the pure metals without spin.", "method": "Plane-wave PAW DFT in our DFT code. rev-vdW-DF2 made the structures and vibrations, from starts that learned potentials proposed, and r²SCAN+rVV10, optB88-vdW and RPBE are single points on those structures. optB88-vdW is close kin to rev-vdW-DF2, so their agreement shows little, and RPBE has no dispersion, so it binds large fragments too weakly. A star marks what is adsorbed. Each fragment is alone in its cell on a clean face, where a film that grows is crowded and rough. Energies are electronic, with no zero-point energy unless they say so. The slab is Co100, with its lowest 50 atoms held, in a cell of 1.33 nm² by 27.5 Å, with a dipole correction. Its k-mesh is 2×2 shifted for structures and 2×2 shifted for energies, which are extrapolated from a Gaussian smearing of 0.2 eV. Each energy had a search for lower electronic states. rev-vdW-DF2's also tested for a magnet, and the other methods have spin only where it found one. Wavenumbers are with the slab held still, so by the reduced mass the stretch of a bond to one of its atoms is too low, by up to about half where that atom is much the lighter. Reactants and products are each at their lowest found, and apart, from runs that aren't among those timed here. For a metal complex that any cycle doses, a whole silane, H2, O2, O3 and N2O, that is only among the forms in which it lands from the gas. Atoms count as bonded within 1.22 times the sum of their covalent radii plus 0.1 Å, and hollows of different stacking aren't told apart.", "search": "The learned potential PET-MAD began 36 scans and 80 guesses with the bonds half made, and refined the lowest. Another learned potential climbed from 32 copies of the lowest tops. DFT tried 1 of the lowest paths, and a lower one may exist. Moves between sites and conformers are taken to be faster than the step. One calculator jumped between all these structures, which is the likely cause of any warning on its trajectory's energy.", "known_errors": ["Against 15 barriers of small molecules on Ru, Rh, Ir and NiAl, derived from measurements (three are those of functionals that match molecular beams, one of them RPBE), the mean absolute error was 0.41 eV (46% of the mean size) in rev-vdW-DF2, 0.50 (55%) in r²SCAN+rVV10, 0.35 (39%) in optB88-vdW and 0.16 (18%) in RPBE. On average rev-vdW-DF2 put the 7 from the gas 0.56 eV (77%) too low, the 5 splittings on the surface 0.29 eV (31%) too low and the 3 recombinations 0.28 eV (22%) too high. In rev-vdW-DF2, 29 differences between them of over 0.2 eV (0.87 on average) were 58% off, and 86% had the right sign. So rev-vdW-DF2 missed our pass mark (0.2 eV and 25%, with differences under 50% off and 85% right in sign). RPBE met it. Trends between faces are barely tested. No measured case had a halogen, a precursor or a large ligand, or was on Mo or a silicide.", "In all 26 whole reactions that were checked against tabulated enthalpies (of metal halides, carbonyls and RuO₄), all four methods put the way from the gaseous precursor to the film too far uphill, by a mean 1.6 to 1.9 eV a molecule (47% to 57% of the mean size). Their spread doesn't show this error, and how it's shared among the steps is unknown.", "A random 162 steps were searched again on PET-MAD alone, about three times as hard and from another seed. In rev-vdW-DF2 its top was over 0.1 eV lower (about 14% of a typical barrier) in 24, and that much higher in 11. Only 10 of the lower ones were converged saddles that lead to the products, and those were at most 0.5 eV lower.", "As a test of the program alone, VASP made r²SCAN+rVV10 single points on the same structures for 1099 steps of smaller fragments without spin. Its barriers differed from our DFT code's by a mean 0.004 eV (0.6% of their mean size), and by at most 0.03."], "outcome": "The top is a saddle that was converged on DFT's forces, with a negative curvature along its mode. DFT relaxations from its two sides gave the structures before and after it. Those could stop at 0.05 eV/Å, so either may be a shelf and no true minimum.", "reaction_energy_eV": {"rev-vdW-DF2": 0.09, "r²SCAN+rVV10": -0.13, "optB88-vdW": 0.19, "RPBE": 1.62, "range": "1.75 eV, 345% of their mean size (0.32 eV without RPBE)", "signs": "differ"}, "in_rev-vdW-DF2": {"apart": {"CoH(PF3)4*": "no bond to the slab", "H*": "H to 3 Co", "Co(PF3)4*": "Co to 2 Co; P to 1 Co (×2)", "H2*": "H to 1 Co (×2)"}, "along_the_path": {"before": {"eV_against_the_top_on_the_structures_mesh": -2.91, "parting_Co1–H18_Å": 1.49, "forming_H18–H19_Å": 5.63, "bonded": "H to 3 Co"}, "top": {"eV_against_the_top_on_the_structures_mesh": 0.0, "parting_Co1–H18_Å": 1.49, "forming_H18–H19_Å": 2.51, "bonded": "no bond to the slab"}, "after": {"eV_against_the_top_on_the_structures_mesh": -2.16, "parting_Co1–H18_Å": 4.49, "forming_H18–H19_Å": 0.75, "bonded": "no bond to the slab"}}, "at_the_top": {"bonds_to_the_slab_Å": "none, and the nearest contact is 3.14 Å", "own_bonds_Å": {"Co1–P3": 2.07, "F2–P3": 1.58, "P3–F4": 1.58, "P3–F5": 1.58, "Co1–P7": 2.07, "F6–P7": 1.58, "P7–F8": 1.58, "P7–F9": 1.58, "Co1–P11": 2.08, "F10–P11": 1.58, "P11–F12": 1.57, "P11–F13": 1.58, "Co1–P15": 2.08, "F14–P15": 1.57, "P15–F16": 1.58, "P15–F17": 1.57, "Co1–H18": 1.49}, "bader_charge_e": -0.12, "bader_charges_e": {"Co1": 0.01, "F2": -0.79, "P3": 2.39, "F4": -0.81, "F5": -0.81, "F6": -0.81, "P7": 2.39, "F8": -0.79, "F9": -0.82, "F10": -0.79, "P11": 2.4, "F12": -0.79, "F13": -0.79, "F14": -0.81, "P15": 2.38, "F16": -0.79, "F17": -0.8}, "work_function_eV": {"clean": 5.22, "with_it": 5.1}, "moment_of_the_cell_μB": {"clean": 165.6, "with_it": 164.6}, "largest_move_of_a_slab_atom_Å": 0.0, "wavenumbers_cm-1": "107i 3i 6 13 14 21 22 23 28 39 43 46 49 76 90 94 135 176 183 184 187 207 216 217 219 221 223 330 334 335 339 344 354 355 357 390 391 398 486 493 499 507 647 676 791 803 809 813 818 821 827 836 850 851 857 898 1991", "structure_Å": "Co1 0.00 0.00 4.86; F2 -0.41 3.07 5.21; P3 -0.34 1.91 4.15; F4 -1.63 2.30 3.32; F5 0.74 2.57 3.20; F6 1.31 -2.48 3.28; P7 1.54 -1.14 4.10; F8 2.60 -1.71 5.13; F9 2.58 -0.46 3.12; F10 -1.49 0.46 7.63; P11 -0.26 -0.22 6.91; F12 0.88 0.30 7.87; F13 -0.43 -1.66 7.53; F14 -2.74 -0.32 3.28; P15 -1.70 -1.03 4.23; F16 -2.71 -1.54 5.32; F17 -1.55 -2.37 3.43; H18 1.22 0.76 5.25; H19 3.30 1.98 4.57"}}, "notes": ["CoH(PF3)4* is taken as it lands from the gas, with no full bond from its Co to the slab. A form with one may be much lower, and may be the one in which it lands on another face.", "Whatever has over nine atoms other than H is in a wider cell than the rest. Each energy is taken against its own cell's clean slab."], "run_times": ["a search for a fragment's poses with the learned potential PET-MAD (118 atoms): 2,666 s on 16 vCPUs (Intel Xeon).", "a search for a step's saddles with the learned potential PET-MAD (119 atoms): 7,414 s on 16 vCPUs (AMD EPYC).", "rev-vdW-DF2 search for a saddle and its ends in our DFT code, with the learned potential PET-MAD choosing the steps (119 atoms): 13,344 s on 16 vCPUs (AMD EPYC).", "rev-vdW-DF2 relaxation of a slab in our DFT code (100 atoms): 225 s on 16 vCPUs (AMD EPYC).", "rev-vdW-DF2 single point on a slab in our DFT code, with a search for lower electronic states, 3 runs (100 to 119 atoms): 280 to 1,139 s each on 16 vCPUs (AMD EPYC, Intel Xeon).", "r²SCAN+rVV10 single point on a slab in our DFT code, with a search for lower electronic states, 2 runs (100 to 119 atoms): 720 to 1,183 s each on 16 vCPUs (AMD EPYC, Intel Xeon).", "optB88-vdW single point on a slab in our DFT code, with a search for lower electronic states, 2 runs (100 to 119 atoms): 644 to 1,648 s each on 16 vCPUs (Intel Xeon).", "RPBE single point on a slab in our DFT code, with a search for lower electronic states, 2 runs (100 to 119 atoms): 252 to 444 s each on 16 vCPUs (AMD EPYC).", "searches for saddles and their ends with a learned potential, and not DFT (119 atoms): 8 s on one shared H100.", "rev-vdW-DF2 force constants of an adsorbate by finite differences in our DFT code, 4 runs (119 atoms): 2,057 to 5,465 s each on 16 vCPUs (AMD EPYC, Intel Xeon)."]}